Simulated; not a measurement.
{"series": "on Si₀.₅Ge₀.₅(100)-(2×1), with one H on each dimer atom: ZrL₄ binds at Si–H and loses L as HL", "what_changes": "the ligand L", "about": "These values are gathered from the members' own records, and the series may have further members that aren't given here. A pair of members is compared in the methods that have both. The methods disagree on it if two put it in opposite orders, each by more than any stated margin, and it's otherwise too close to tell if one is within that margin. Signs are counted likewise. A percentage is null where the mean size is within the margin. Agreement between methods doesn't show that they're right.", "quantities": [{"quantity": "the barrier from the lowest earlier minimum on the surface to the saddle, in eV", "methods_and_checks": [{"for": ["Cl"], "about": "Plane-wave PAW DFT on slabs in the DFT code, with no zero-point terms. A learned potential proposed the structures, r²SCAN+rVV10 converged them, and any other method is a single point on those. This sort of step hasn't been checked against measurements. Where 17 of our saddles' energies from the gas were set against experiments, mostly for small molecules on silicon and metals, r²SCAN+rVV10 was off by 0.38 eV on average (70% of their mean size), and too low in 16. On the same structures the error was 0.30 eV (55%) in rev-vdW-DF2, 0.28 eV (51%) in RPBE. RPBE has no dispersion term, so can put a state that dispersion binds, as it does a large adsorbed molecule, far too high. The methods' agreement is therefore also counted without it. A value “on a cluster” is a hybrid's on the slab, corrected to the named method on a cluster that is cut from it, and so isn't independent of that hybrid's."}, {"for": ["NMe₂"], "about": "Plane-wave PAW DFT on slabs in the DFT code, with no zero-point terms. A learned potential proposed the structures, r²SCAN+rVV10 converged them, and any other method is a single point on those. This sort of step hasn't been checked against measurements. Where 17 of our saddles' energies from the gas were set against experiments, mostly for small molecules on silicon and metals, r²SCAN+rVV10 was off by 0.38 eV on average (70% of their mean size), and too low in 16. On the same structures the error was 0.30 eV (55%) in rev-vdW-DF2, 0.28 eV (51%) in RPBE. RPBE has no dispersion term, so can put a state that dispersion binds, as it does a large adsorbed molecule, far too high. The methods' agreement is therefore also counted without it."}], "members": [{"member": "Cl", "r²SCAN+rVV10": 1.62, "CCSD(T) on a cluster": 1.75, "HSE06-D3(BJ)": 1.56, "rev-vdW-DF2": 1.56, "RPBE": 1.65, "ωB97M-V": 1.79}, {"member": "NMe₂", "note": "Its own record lists a doubt.", "r²SCAN+rVV10": 0.49, "HSE06-D3(BJ)": 0.49, "rev-vdW-DF2": 0.44, "RPBE": 0.5, "ωB97M-V": 0.76}], "agreement": {"margin": 0.03, "all methods but CCSD(T) on a cluster and RPBE": {"on_each_member's_sign": {"agree": 2, "disagree": 0}, "on_each_pair's_order": {"agree": 1, "disagree": 0}}, "all methods": {"on_each_member's_sign": {"agree": 2, "disagree": 0}, "on_each_pair's_order": {"agree": 1, "disagree": 0}}, "HSE06-D3(BJ) against r²SCAN+rVV10": {"on_each_member's_sign": {"agree": 2, "disagree": 0}, "on_each_pair's_order": {"agree": 1, "disagree": 0}, "mean_difference": -0.03, "mean_absolute_difference_as_percent_of_the_mean_size": 2.8, "mean_absolute_difference_in_changes_between_members_as_percent_of_their_mean_size": 5.3}, "rev-vdW-DF2 against r²SCAN+rVV10": {"on_each_member's_sign": {"agree": 2, "disagree": 0}, "on_each_pair's_order": {"agree": 1, "disagree": 0}, "mean_difference": -0.055, "mean_absolute_difference_as_percent_of_the_mean_size": 5.2, "mean_absolute_difference_in_changes_between_members_as_percent_of_their_mean_size": 0.9}, "ωB97M-V against r²SCAN+rVV10": {"on_each_member's_sign": {"agree": 2, "disagree": 0}, "on_each_pair's_order": {"agree": 1, "disagree": 0}, "mean_difference": 0.22, "mean_absolute_difference_as_percent_of_the_mean_size": 20.9, "mean_absolute_difference_in_changes_between_members_as_percent_of_their_mean_size": 8.8}, "RPBE against r²SCAN+rVV10": {"on_each_member's_sign": {"agree": 2, "disagree": 0}, "on_each_pair's_order": {"agree": 1, "disagree": 0}, "mean_difference": 0.02, "mean_absolute_difference_as_percent_of_the_mean_size": 1.9, "mean_absolute_difference_in_changes_between_members_as_percent_of_their_mean_size": 1.8}}}, {"quantity": "the largest rise on the whole way from the reactants to the products, any desorption included, in eV", "methods_and_checks": [{"for": ["Cl"], "about": "Plane-wave PAW DFT on slabs in the DFT code, with no zero-point terms. A learned potential proposed the structures, r²SCAN+rVV10 converged them, and any other method is a single point on those. This sort of step hasn't been checked against measurements. Where 17 of our saddles' energies from the gas were set against experiments, mostly for small molecules on silicon and metals, r²SCAN+rVV10 was off by 0.38 eV on average (70% of their mean size), and too low in 16. On the same structures the error was 0.30 eV (55%) in rev-vdW-DF2, 0.28 eV (51%) in RPBE. RPBE has no dispersion term, so can put a state that dispersion binds, as it does a large adsorbed molecule, far too high. The methods' agreement is therefore also counted without it. A value “on a cluster” is a hybrid's on the slab, corrected to the named method on a cluster that is cut from it, and so isn't independent of that hybrid's."}, {"for": ["NMe₂"], "about": "Plane-wave PAW DFT on slabs in the DFT code, with no zero-point terms. A learned potential proposed the structures, r²SCAN+rVV10 converged them, and any other method is a single point on those. This sort of step hasn't been checked against measurements. Where 17 of our saddles' energies from the gas were set against experiments, mostly for small molecules on silicon and metals, r²SCAN+rVV10 was off by 0.38 eV on average (70% of their mean size), and too low in 16. On the same structures the error was 0.30 eV (55%) in rev-vdW-DF2, 0.28 eV (51%) in RPBE. RPBE has no dispersion term, so can put a state that dispersion binds, as it does a large adsorbed molecule, far too high. The methods' agreement is therefore also counted without it."}], "members": [{"member": "Cl", "r²SCAN+rVV10": 1.86, "CCSD(T) on a cluster": 1.87, "HSE06-D3(BJ)": 1.77, "rev-vdW-DF2": 1.74, "RPBE": 2.13, "ωB97M-V": 1.96}, {"member": "NMe₂", "note": "Its own record lists a doubt.", "r²SCAN+rVV10": 0.49, "HSE06-D3(BJ)": 0.49, "rev-vdW-DF2": 0.44, "RPBE": 1.08, "ωB97M-V": 0.76}], "agreement": {"margin": 0.03, "all methods but CCSD(T) on a cluster and RPBE": {"on_each_member's_sign": {"agree": 2, "disagree": 0}, "on_each_pair's_order": {"agree": 1, "disagree": 0}}, "all methods": {"on_each_member's_sign": {"agree": 2, "disagree": 0}, "on_each_pair's_order": {"agree": 1, "disagree": 0}}, "HSE06-D3(BJ) against r²SCAN+rVV10": {"on_each_member's_sign": {"agree": 2, "disagree": 0}, "on_each_pair's_order": {"agree": 1, "disagree": 0}, "mean_difference": -0.045, "mean_absolute_difference_as_percent_of_the_mean_size": 3.8, "mean_absolute_difference_in_changes_between_members_as_percent_of_their_mean_size": 6.6}, "rev-vdW-DF2 against r²SCAN+rVV10": {"on_each_member's_sign": {"agree": 2, "disagree": 0}, "on_each_pair's_order": {"agree": 1, "disagree": 0}, "mean_difference": -0.085, "mean_absolute_difference_as_percent_of_the_mean_size": 7.2, "mean_absolute_difference_in_changes_between_members_as_percent_of_their_mean_size": 5.1}, "ωB97M-V against r²SCAN+rVV10": {"on_each_member's_sign": {"agree": 2, "disagree": 0}, "on_each_pair's_order": {"agree": 1, "disagree": 0}, "mean_difference": 0.185, "mean_absolute_difference_as_percent_of_the_mean_size": 15.7, "mean_absolute_difference_in_changes_between_members_as_percent_of_their_mean_size": 12.4}, "RPBE against r²SCAN+rVV10": {"on_each_member's_sign": {"agree": 2, "disagree": 0}, "on_each_pair's_order": {"agree": 1, "disagree": 0}, "mean_difference": 0.43, "mean_absolute_difference_as_percent_of_the_mean_size": 36.6, "mean_absolute_difference_in_changes_between_members_as_percent_of_their_mean_size": 23.4}}}, {"quantity": "the saddle's energy from the gas, in eV", "methods_and_checks": [{"for": ["Cl"], "about": "Plane-wave PAW DFT on slabs in the DFT code, with no zero-point terms. A learned potential proposed the structures, r²SCAN+rVV10 converged them, and any other method is a single point on those. This sort of step hasn't been checked against measurements. Where 17 of our saddles' energies from the gas were set against experiments, mostly for small molecules on silicon and metals, r²SCAN+rVV10 was off by 0.38 eV on average (70% of their mean size), and too low in 16. On the same structures the error was 0.30 eV (55%) in rev-vdW-DF2, 0.28 eV (51%) in RPBE. RPBE has no dispersion term, so can put a state that dispersion binds, as it does a large adsorbed molecule, far too high. The methods' agreement is therefore also counted without it. A value “on a cluster” is a hybrid's on the slab, corrected to the named method on a cluster that is cut from it, and so isn't independent of that hybrid's."}, {"for": ["NMe₂"], "about": "Plane-wave PAW DFT on slabs in the DFT code, with no zero-point terms. A learned potential proposed the structures, r²SCAN+rVV10 converged them, and any other method is a single point on those. This sort of step hasn't been checked against measurements. Where 17 of our saddles' energies from the gas were set against experiments, mostly for small molecules on silicon and metals, r²SCAN+rVV10 was off by 0.38 eV on average (70% of their mean size), and too low in 16. On the same structures the error was 0.30 eV (55%) in rev-vdW-DF2, 0.28 eV (51%) in RPBE. RPBE has no dispersion term, so can put a state that dispersion binds, as it does a large adsorbed molecule, far too high. The methods' agreement is therefore also counted without it."}], "members": [{"member": "Cl", "r²SCAN+rVV10": 1.12, "CCSD(T) on a cluster": 1.13, "HSE06-D3(BJ)": 0.81, "rev-vdW-DF2": 1.11, "RPBE": 2.13, "ωB97M-V": 1.17}, {"member": "NMe₂", "note": "Its own record lists a doubt.", "r²SCAN+rVV10": -0.2, "HSE06-D3(BJ)": -0.34, "rev-vdW-DF2": -0.18, "RPBE": 1.04, "ωB97M-V": -0.06}], "agreement": {"margin": 0.03, "all methods but CCSD(T) on a cluster and RPBE": {"on_each_member's_sign": {"agree": 2, "disagree": 0}, "on_each_pair's_order": {"agree": 1, "disagree": 0}}, "all methods": {"on_each_member's_sign": {"agree": 1, "disagree": 1}, "on_each_pair's_order": {"agree": 1, "disagree": 0}}, "HSE06-D3(BJ) against r²SCAN+rVV10": {"on_each_member's_sign": {"agree": 2, "disagree": 0}, "on_each_pair's_order": {"agree": 1, "disagree": 0}, "mean_difference": -0.225, "mean_absolute_difference_as_percent_of_the_mean_size": 34.1, "mean_absolute_difference_in_changes_between_members_as_percent_of_their_mean_size": 12.9}, "rev-vdW-DF2 against r²SCAN+rVV10": {"on_each_member's_sign": {"agree": 2, "disagree": 0}, "on_each_pair's_order": {"agree": 1, "disagree": 0}, "mean_difference": 0.005, "mean_absolute_difference_as_percent_of_the_mean_size": 2.3, "mean_absolute_difference_in_changes_between_members_as_percent_of_their_mean_size": 2.3}, "ωB97M-V against r²SCAN+rVV10": {"on_each_member's_sign": {"agree": 2, "disagree": 0}, "on_each_pair's_order": {"agree": 1, "disagree": 0}, "mean_difference": 0.095, "mean_absolute_difference_as_percent_of_the_mean_size": 14.4, "mean_absolute_difference_in_changes_between_members_as_percent_of_their_mean_size": 6.8}, "RPBE against r²SCAN+rVV10": {"on_each_member's_sign": {"agree": 1, "disagree": 1}, "on_each_pair's_order": {"agree": 1, "disagree": 0}, "mean_difference": 1.12, "mean_absolute_difference_as_percent_of_the_mean_size": 170.5, "mean_absolute_difference_in_changes_between_members_as_percent_of_their_mean_size": 17.4}}}, {"quantity": "the adsorption energy, in eV", "methods_and_checks": [{"for": ["Cl"], "about": "Plane-wave PAW DFT on slabs in the DFT code, with no zero-point terms. A learned potential proposed the structures, r²SCAN+rVV10 converged them, and any other method is a single point on those. This sort of step hasn't been checked against measurements. Where 17 of our saddles' energies from the gas were set against experiments, mostly for small molecules on silicon and metals, r²SCAN+rVV10 was off by 0.38 eV on average (70% of their mean size), and too low in 16. On the same structures the error was 0.30 eV (55%) in rev-vdW-DF2, 0.28 eV (51%) in RPBE. RPBE has no dispersion term, so can put a state that dispersion binds, as it does a large adsorbed molecule, far too high. The methods' agreement is therefore also counted without it. A value “on a cluster” is a hybrid's on the slab, corrected to the named method on a cluster that is cut from it, and so isn't independent of that hybrid's."}, {"for": ["NMe₂"], "about": "Plane-wave PAW DFT on slabs in the DFT code, with no zero-point terms. A learned potential proposed the structures, r²SCAN+rVV10 converged them, and any other method is a single point on those. This sort of step hasn't been checked against measurements. Where 17 of our saddles' energies from the gas were set against experiments, mostly for small molecules on silicon and metals, r²SCAN+rVV10 was off by 0.38 eV on average (70% of their mean size), and too low in 16. On the same structures the error was 0.30 eV (55%) in rev-vdW-DF2, 0.28 eV (51%) in RPBE. RPBE has no dispersion term, so can put a state that dispersion binds, as it does a large adsorbed molecule, far too high. The methods' agreement is therefore also counted without it."}], "members": [{"member": "Cl", "r²SCAN+rVV10": -0.51, "CCSD(T) on a cluster": -0.61, "HSE06-D3(BJ)": -0.75, "rev-vdW-DF2": -0.45, "RPBE": 0.48, "ωB97M-V": -0.63}, {"member": "NMe₂", "note": "Its own record lists a doubt.", "r²SCAN+rVV10": -0.69, "HSE06-D3(BJ)": -0.83, "rev-vdW-DF2": -0.62, "RPBE": 0.53, "ωB97M-V": -0.82}], "agreement": {"margin": 0.03, "all methods but CCSD(T) on a cluster and RPBE": {"on_each_member's_sign": {"agree": 2, "disagree": 0}, "on_each_pair's_order": {"agree": 1, "disagree": 0}}, "all methods": {"on_each_member's_sign": {"agree": 0, "disagree": 2}, "on_each_pair's_order": {"agree": 0, "disagree": 1}}, "HSE06-D3(BJ) against r²SCAN+rVV10": {"on_each_member's_sign": {"agree": 2, "disagree": 0}, "on_each_pair's_order": {"agree": 1, "disagree": 0}, "mean_difference": -0.19, "mean_absolute_difference_as_percent_of_the_mean_size": 31.7, "mean_absolute_difference_in_changes_between_members_as_percent_of_their_mean_size": 55.6}, "rev-vdW-DF2 against r²SCAN+rVV10": {"on_each_member's_sign": {"agree": 2, "disagree": 0}, "on_each_pair's_order": {"agree": 1, "disagree": 0}, "mean_difference": 0.065, "mean_absolute_difference_as_percent_of_the_mean_size": 10.8, "mean_absolute_difference_in_changes_between_members_as_percent_of_their_mean_size": 5.6}, "ωB97M-V against r²SCAN+rVV10": {"on_each_member's_sign": {"agree": 2, "disagree": 0}, "on_each_pair's_order": {"agree": 1, "disagree": 0}, "mean_difference": -0.125, "mean_absolute_difference_as_percent_of_the_mean_size": 20.8, "mean_absolute_difference_in_changes_between_members_as_percent_of_their_mean_size": 5.6}, "RPBE against r²SCAN+rVV10": {"on_each_member's_sign": {"agree": 0, "disagree": 2}, "on_each_pair's_order": {"agree": 0, "disagree": 1}, "mean_difference": 1.1, "mean_absolute_difference_as_percent_of_the_mean_size": 184.2, "mean_absolute_difference_in_changes_between_members_as_percent_of_their_mean_size": 127.8}}}, {"quantity": "the reaction energy, in eV", "methods_and_checks": [{"for": ["Cl"], "about": "Plane-wave PAW DFT on slabs in the DFT code, with no zero-point terms. A learned potential proposed the structures, r²SCAN+rVV10 converged them, and any other method is a single point on those. This sort of step hasn't been checked against measurements. Where 17 of our saddles' energies from the gas were set against experiments, mostly for small molecules on silicon and metals, r²SCAN+rVV10 was off by 0.38 eV on average (70% of their mean size), and too low in 16. On the same structures the error was 0.30 eV (55%) in rev-vdW-DF2, 0.28 eV (51%) in RPBE. RPBE has no dispersion term, so can put a state that dispersion binds, as it does a large adsorbed molecule, far too high. The methods' agreement is therefore also counted without it. A value “on a cluster” is a hybrid's on the slab, corrected to the named method on a cluster that is cut from it, and so isn't independent of that hybrid's."}, {"for": ["NMe₂"], "about": "Plane-wave PAW DFT on slabs in the DFT code, with no zero-point terms. A learned potential proposed the structures, r²SCAN+rVV10 converged them, and any other method is a single point on those. This sort of step hasn't been checked against measurements. Where 17 of our saddles' energies from the gas were set against experiments, mostly for small molecules on silicon and metals, r²SCAN+rVV10 was off by 0.38 eV on average (70% of their mean size), and too low in 16. On the same structures the error was 0.30 eV (55%) in rev-vdW-DF2, 0.28 eV (51%) in RPBE. RPBE has no dispersion term, so can put a state that dispersion binds, as it does a large adsorbed molecule, far too high. The methods' agreement is therefore also counted without it."}], "members": [{"member": "Cl", "r²SCAN+rVV10": 1.35, "CCSD(T) on a cluster": 1.25, "HSE06-D3(BJ)": 1.02, "rev-vdW-DF2": 1.29, "RPBE": 1.78, "ωB97M-V": 1.33}, {"member": "NMe₂", "note": "Its own record lists a doubt.", "r²SCAN+rVV10": -0.26, "HSE06-D3(BJ)": -0.55, "rev-vdW-DF2": -0.24, "RPBE": 0.56, "ωB97M-V": -0.32}], "agreement": {"margin": 0.03, "all methods but CCSD(T) on a cluster and RPBE": {"on_each_member's_sign": {"agree": 2, "disagree": 0}, "on_each_pair's_order": {"agree": 1, "disagree": 0}}, "all methods": {"on_each_member's_sign": {"agree": 1, "disagree": 1}, "on_each_pair's_order": {"agree": 1, "disagree": 0}}, "HSE06-D3(BJ) against r²SCAN+rVV10": {"on_each_member's_sign": {"agree": 2, "disagree": 0}, "on_each_pair's_order": {"agree": 1, "disagree": 0}, "mean_difference": -0.31, "mean_absolute_difference_as_percent_of_the_mean_size": 38.5, "mean_absolute_difference_in_changes_between_members_as_percent_of_their_mean_size": 2.5}, "rev-vdW-DF2 against r²SCAN+rVV10": {"on_each_member's_sign": {"agree": 2, "disagree": 0}, "on_each_pair's_order": {"agree": 1, "disagree": 0}, "mean_difference": -0.02, "mean_absolute_difference_as_percent_of_the_mean_size": 5.0, "mean_absolute_difference_in_changes_between_members_as_percent_of_their_mean_size": 5.0}, "ωB97M-V against r²SCAN+rVV10": {"on_each_member's_sign": {"agree": 2, "disagree": 0}, "on_each_pair's_order": {"agree": 1, "disagree": 0}, "mean_difference": -0.04, "mean_absolute_difference_as_percent_of_the_mean_size": 5.0, "mean_absolute_difference_in_changes_between_members_as_percent_of_their_mean_size": 2.5}, "RPBE against r²SCAN+rVV10": {"on_each_member's_sign": {"agree": 1, "disagree": 1}, "on_each_pair's_order": {"agree": 1, "disagree": 0}, "mean_difference": 0.625, "mean_absolute_difference_as_percent_of_the_mean_size": 77.6, "mean_absolute_difference_in_changes_between_members_as_percent_of_their_mean_size": 24.2}}}]}